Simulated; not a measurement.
{"material": "ZrS₃ on WSi₂N₄", "family": "stacked monolayers of unlike semiconductors", "design": {"first": "WSi2N4", "second": "ZrS3"}, "what": "The band offsets of one monolayer on another. The barrier for an electron is the second sheet's conduction edge less the first's, and for a hole the first's valence edge less the second's. Where a sheet's two faces are of different elements, the one named last faces the other sheet. A polar sheet's free structure may be given either way up. No sheet's stability was tested. Structures are Cartesian, in Å.", "method": "Each free sheet is relaxed in r²SCAN+rVV10 within its structure type, after a rough relaxation in PBEsol. Its band edges against the vacuum are HSE06's, with r²SCAN's shift by spin–orbit coupling. A slightly strained common cell, relaxed in r²SCAN+rVV10, adds the dipole that joining makes. It stands for a twisted or incommensurate stack, on which the spacing and binding depend. The sheets' mixing of states and screening of each other are left out, as are excitons, and an alloy is one ordered cell. All is in VASP, without spin polarisation.", "check_against_measurements": {"summary": "No barrier for electrons was scored against a measurement in this family. Five between dichalcogenides of Mo, W or Pt were missed by 0.07 eV on average (Baranowski 2017, Li 2021, Catanzaro 2023, Zhao 2024, Zhang 2025). The one that was found for another sheet, from MoS₂ into BN, is converted from two measurements for holes that disagree (Xing 2020, Huberich 2026), and the calculation is 1.3 eV under their mean. The barrier for holes failed its check, mostly through doubtful measurements that it missed by up to 2.8 eV, as from WSe₂ into SnS₂ (Zribi 2019). It was 0.4 to 0.5 eV too small into BN from three dichalcogenides (Ulstrup 2019, Sushko 2020, Magorrian 2022), and 0.4 too large from MoSe₂ into PbI₂ (Xiao 2020). From WS₂ into GaS it is 0.97 eV, against 0.58 for stoichiometric GaS and 0.92 for a sulphur-poor film (Lu 2021). The least change below is a guess from those misses. No binding energy was checked.", "properties": {"barrier for electrons": {"bar": "unchecked", "least_change_taken_as_resolved": "0.6 eV"}}, "failed": {"barrier for holes": "an error in a change of 1.12 eV, against a bar of 0.35 and 1.07 for predicting no change, mostly through three doubtful measurements among nine"}}, "first": {"name": "WSi2N4", "formula": "WSi2N4", "structure_type": "seven planes, like MoSi₂N₄", "edges_against_the_facing_vacuum_eV": {"r2SCAN": {"valence": -5.199, "conduction": -2.913}, "HSE06": {"valence": -5.583, "conduction": -2.824}, "HSE06_with_spin_orbit_shift": {"valence": -5.598, "conduction": -2.868}}, "edges_in_this_cell's_zone": ["Γ", "K"], "gap_eV": 2.73, "least_direct_gap_eV": 2.76, "vacuum_rise_from_far_to_facing_side_eV": 0.0, "before_relaxing": {"symbols": ["N", "Si", "N", "W", "N", "Si", "N"], "cell": [[2.9484, 0.0, 0.0], [-1.4742, 2.553389, 0.0], [0.0, 0.0, 21.318539]], "positions": [[1.4742, 0.85113, 7.0], [0.0, 1.70226, 7.643982], [0.0, 1.70226, 9.463982], [0.0, 0.0, 10.659269], [0.0, 1.70226, 11.854557], [0.0, 1.70226, 13.674557], [1.4742, 0.85113, 14.318539]]}, "relaxed": {"symbols": ["N", "Si", "N", "W", "N", "Si", "N"], "cell": [[2.895136, 0.0, 0.0], [-1.447568, 2.507261, 0.0], [0.0, 0.0, 20.969224]], "positions": [[1.447568, 0.835754, 7.0], [0.0, 1.671507, 7.492922], [0.0, 1.671507, 9.227917], [0.0, -0.0, 10.484612], [0.0, 1.671507, 11.741307], [0.0, 1.671507, 13.476302], [1.447568, 0.835754, 13.969224]]}}, "second": {"name": "ZrS3", "formula": "ZrS3", "structure_type": "chains of trigonal prisms, like ZrSe₃", "edges_against_the_facing_vacuum_eV": {"r2SCAN": {"valence": -6.283, "conduction": -4.78}, "HSE06": {"valence": -6.617, "conduction": -4.6}, "HSE06_with_spin_orbit_shift": {"valence": -6.613, "conduction": -4.6}}, "edges_in_this_cell's_zone": ["0.24 Å⁻¹ from Γ", "Γ"], "gap_eV": 2.013, "least_direct_gap_eV": 2.033, "vacuum_rise_from_far_to_facing_side_eV": -0.0, "before_relaxing": {"symbols": ["Zr", "Zr", "S", "S", "S", "S", "S", "S"], "cell": [[3.676942, 0.0, 0.0], [0.0, 5.219255, 0.0], [0.0, 0.0, 19.914611]], "positions": [[2.757707, 0.743109, 11.330891], [0.919236, 3.323566, 8.58372], [0.919236, 4.903999, 12.865038], [0.919236, 0.728393, 9.471279], [2.757707, 3.338282, 10.443332], [0.919236, 1.761316, 12.914611], [2.757707, 2.305359, 7.0], [2.757707, 4.381931, 7.049573]]}, "relaxed": {"symbols": ["Zr", "Zr", "S", "S", "S", "S", "S", "S"], "cell": [[3.635424, 0.0, 0.0], [0.0, 5.155382, 0.0], [0.0, 0.0, 19.916545]], "positions": [[2.726569, 0.718008, 11.340712], [0.908857, 3.298899, 8.575833], [0.908857, 4.837023, 12.907882], [0.908857, 0.720564, 9.472277], [2.726569, 3.296344, 10.444268], [0.908857, 1.74495, 12.916545], [2.726569, 2.271957, 7.0], [2.726569, 4.335267, 7.008663]]}}, "alignment": "type II, with electrons in ZrS₃ and holes in WSi₂N₄, 1.10 eV apart", "barriers_from_first_into_second_eV": {"electron": -1.625, "hole": 0.909}, "stack": {"principal_strains": [[0.0245, 0.0132], [-0.0127, -0.0228]], "spacing_A": 3.301, "rigid_binding_meV_per_A2": 19.39, "rise_of_second_sheet_by_the_dipole_eV": 0.106, "before_relaxing": {"symbols": ["N", "Si", "N", "W", "N", "Si", "N", "N", "Si", "N", "W", "N", "Si", "N", "N", "Si", "N", "W", "N", "Si", "N", "N", "Si", "N", "W", "N", "Si", "N", "N", "Si", "N", "W", "N", "Si", "N", "N", "Si", "N", "W", "N", "Si", "N", "N", "Si", "N", "W", "N", "Si", "N", "N", "Si", "N", "W", "N", "Si", "N", "N", "Si", "N", "W", "N", "Si", "N", "N", "Si", "N", "W", "N", "Si", "N", "N", "Si", "N", "W", "N", "Si", "N", "N", "Si", "N", "W", "N", "Si", "N", "Zr", "Zr", "S", "S", "S", "S", "S", "S", "Zr", "Zr", "S", "S", "S", "S", "S", "S", "Zr", "Zr", "S", "S", "S", "S", "S", "S", "Zr", "Zr", "S", "S", "S", "S", "S", "S", "Zr", "Zr", "S", "S", "S", "S", "S", "S"], "cell": [[8.799986, 0.0, 0.0], [-2.947093, 10.274264, 0.0], [0.0, 0.0, 30.080769]], "positions": [[2.924153, 6.849509, 7.0], [4.391964, 5.993321, 7.492922], [4.391964, 5.993321, 9.227917], [4.38967, 7.705698, 10.484612], [4.391964, 5.993321, 11.741307], [4.391964, 5.993321, 13.476302], [2.924153, 6.849509, 13.969224], [4.394258, 4.280943, 7.0], [5.862069, 3.424755, 7.492922], [5.862069, 3.424755, 9.227917], [5.859775, 5.137132, 10.484612], [5.862069, 3.424755, 11.741307], [5.862069, 3.424755, 13.476302], [4.394258, 4.280943, 13.969224], [5.864363, 1.712377, 7.0], [7.332175, 0.856189, 7.492922], [7.332175, 0.856189, 9.227917], [7.329881, 2.568566, 10.484612], [7.332175, 0.856189, 11.741307], [7.332175, 0.856189, 13.476302], [5.864363, 1.712377, 13.969224], [-0.009176, 6.849509, 7.0], [1.458635, 5.993321, 7.492922], [1.458635, 5.993321, 9.227917], [1.456341, 7.705698, 10.484612], [1.458635, 5.993321, 11.741307], [1.458635, 5.993321, 13.476302], [-0.009176, 6.849509, 13.969224], [1.460929, 4.280943, 7.0], [2.928741, 3.424755, 7.492922], [2.928741, 3.424755, 9.227917], [2.926447, 5.137132, 10.484612], [2.928741, 3.424755, 11.741307], [2.928741, 3.424755, 13.476302], [1.460929, 4.280943, 13.969224], [2.931035, 1.712377, 7.0], [4.398846, 0.856189, 7.492922], [4.398846, 0.856189, 9.227917], [4.396552, 2.568566, 10.484612], [4.398846, 0.856189, 11.741307], [4.398846, 0.856189, 13.476302], [2.931035, 1.712377, 13.969224], [1.454047, 9.418075, 7.0], [2.921859, 8.561887, 7.492922], [2.921859, 8.561887, 9.227917], [5.866657, 0.0, 10.484612], [2.921859, 8.561887, 11.741307], [2.921859, 8.561887, 13.476302], [1.454047, 9.418075, 13.969224], [5.857481, 6.849509, 7.0], [-1.474693, 5.993321, 7.492922], [-1.474693, 5.993321, 9.227917], [-1.476987, 7.705698, 10.484612], [-1.474693, 5.993321, 11.741307], [-1.474693, 5.993321, 13.476302], [5.857481, 6.849509, 13.969224], [7.327587, 4.280943, 7.0], [-0.004588, 3.424755, 7.492922], [-0.004588, 3.424755, 9.227917], [-0.006882, 5.137132, 10.484612], [-0.004588, 3.424755, 11.741307], [-0.004588, 3.424755, 13.476302], [7.327587, 4.280943, 13.969224], [-0.002294, 1.712377, 7.0], [1.465517, 0.856189, 7.492922], [1.465517, 0.856189, 9.227917], [1.463223, 2.568566, 10.484612], [1.465517, 0.856189, 11.741307], [1.465517, 0.856189, 13.476302], [-0.002294, 1.712377, 13.969224], [-1.479281, 9.418075, 7.0], [-0.01147, 8.561887, 7.492922], [-0.01147, 8.561887, 9.227917], [2.933329, 0.0, 10.484612], [-0.01147, 8.561887, 11.741307], [-0.01147, 8.561887, 13.476302], [-1.479281, 9.418075, 13.969224], [4.387376, 9.418075, 7.0], [5.855187, 8.561887, 7.492922], [5.855187, 8.561887, 9.227917], [0.0, 0.0, 10.484612], [5.855187, 8.561887, 11.741307], [5.855187, 8.561887, 13.476302], [4.387376, 9.418075, 13.969224], [1.443686, 6.275898, 18.740057], [4.380216, 5.245921, 21.504936], [5.257026, 4.019777, 17.172887], [2.910431, 7.301287, 20.608492], [2.913471, 4.220531, 19.636501], [3.494384, 6.484679, 17.164224], [2.329518, 5.037139, 23.080769], [3.505711, 3.392335, 23.072106], [4.382521, 2.166192, 18.740057], [7.31905, 1.136215, 21.504936], [5.248767, 10.184335, 17.172887], [5.849266, 3.191581, 20.608492], [2.905213, 10.385089, 19.636501], [6.433219, 2.374973, 17.164224], [5.268352, 0.927434, 23.080769], [3.497453, 9.556893, 23.072106], [7.313097, 4.221045, 18.740057], [1.44964, 3.191068, 21.504936], [2.32645, 1.964925, 17.172887], [-0.020144, 5.246434, 20.608492], [-0.017105, 2.165678, 19.636501], [0.563809, 4.429826, 17.164224], [8.198928, 2.982287, 23.080769], [0.575135, 1.337482, 23.072106], [-1.495148, 10.385603, 18.740057], [1.441381, 9.355626, 21.504936], [2.318192, 8.129483, 17.172887], [2.91869, 1.136728, 20.608492], [-0.025363, 8.330236, 19.636501], [3.502643, 0.320121, 17.164224], [-0.609317, 9.146845, 23.080769], [0.566877, 7.50204, 23.072106], [4.374262, 8.330751, 18.740057], [-1.489194, 7.300773, 21.504936], [-0.612384, 6.07463, 17.172887], [5.841007, 9.356139, 20.608492], [5.844047, 6.275384, 19.636501], [6.42496, 8.539532, 17.164224], [5.260094, 7.091992, 23.080769], [6.436287, 5.447187, 23.072106]]}, "relaxed": {"symbols": ["N", "Si", "N", "W", "N", "Si", "N", "N", "Si", "N", "W", "N", "Si", "N", "N", "Si", "N", "W", "N", "Si", "N", "N", "Si", "N", "W", "N", "Si", "N", "N", "Si", "N", "W", "N", "Si", "N", "N", "Si", "N", "W", "N", "Si", "N", "N", "Si", "N", "W", "N", "Si", "N", "N", "Si", "N", "W", "N", "Si", "N", "N", "Si", "N", "W", "N", "Si", "N", "N", "Si", "N", "W", "N", "Si", "N", "N", "Si", "N", "W", "N", "Si", "N", "N", "Si", "N", "W", "N", "Si", "N", "Zr", "Zr", "S", "S", "S", "S", "S", "S", "Zr", "Zr", "S", "S", "S", "S", "S", "S", "Zr", "Zr", "S", "S", "S", "S", "S", "S", "Zr", "Zr", "S", "S", "S", "S", "S", "S", "Zr", "Zr", "S", "S", "S", "S", "S", "S"], "cell": [[8.799986, 0.0, 0.0], [-2.947093, 10.274264, 0.0], [0.0, 0.0, 30.171508]], "positions": [[2.924909, 6.855571, 7.000147], [4.392109, 5.994658, 7.472638], [4.3911, 5.98898, 9.210424], [4.38833, 7.698831, 10.450851], [4.390953, 5.988717, 11.690187], [4.392623, 5.993109, 13.428787], [2.924389, 6.855308, 13.890742], [4.395074, 4.287064, 7.000307], [5.862295, 3.426115, 7.472989], [5.861272, 3.420346, 9.21076], [5.858387, 5.130367, 10.451177], [5.861499, 3.420131, 11.690861], [5.862294, 3.424854, 13.428506], [4.393823, 4.285749, 13.892121], [5.865224, 1.718553, 7.000219], [7.332337, 0.857546, 7.473158], [7.331131, 0.851644, 9.211178], [7.32839, 2.561394, 10.451555], [7.331165, 0.850662, 11.692846], [7.333127, 0.855915, 13.432282], [5.863678, 1.716644, 13.894535], [-0.008643, 6.855643, 7.000104], [1.458471, 5.99457, 7.472296], [1.456498, 5.988682, 9.209847], [1.454504, 7.699278, 10.449234], [1.457336, 5.988796, 11.686967], [1.46014, 5.994046, 13.423267], [-0.004954, 6.855949, 13.895527], [1.461479, 4.287004, 7.000103], [2.928662, 3.425998, 7.472119], [2.926982, 3.419951, 9.209526], [2.925044, 5.130265, 10.448871], [2.9276, 3.419614, 11.687033], [2.92967, 3.425476, 13.424359], [1.464681, 4.28765, 13.891648], [2.931657, 1.71836, 7.0], [4.398893, 0.857426, 7.472205], [4.397511, 0.851509, 9.209622], [4.395275, 2.561617, 10.449166], [4.397684, 0.851182, 11.687209], [4.399589, 0.855316, 13.424806], [2.934149, 1.718087, 13.891002], [1.454719, 9.424034, 7.000246], [2.921997, 8.56317, 7.472453], [2.92086, 8.557419, 9.210088], [2.918404, 10.267373, 10.449874], [2.921, 8.557494, 11.688772], [2.92175, 8.562317, 13.42686], [1.455899, 9.423934, 13.89144], [5.8583, 6.855807, 7.000749], [-1.474622, 5.9947, 7.473234], [-1.476312, 5.98876, 9.211448], [-1.478784, 7.698558, 10.451639], [-1.47633, 5.987627, 11.69353], [-1.473784, 5.993725, 13.433004], [5.858598, 6.853217, 13.90273], [7.328318, 4.28727, 7.000547], [-0.004654, 3.426082, 7.473011], [-0.006747, 3.420194, 9.211092], [-0.00906, 5.130055, 10.450902], [-0.006739, 3.41976, 11.692593], [-0.003266, 3.4249, 13.431869], [7.329141, 4.285462, 13.906369], [-0.001664, 1.718641, 7.000625], [1.465366, 0.857432, 7.472709], [1.463211, 0.851578, 9.21058], [1.461095, 2.561805, 10.450141], [1.463595, 0.851634, 11.690487], [1.46634, 0.857421, 13.428358], [4.4e-05, 1.718061, 13.903502], [-1.47869, 9.424236, 7.000183], [-0.011674, 8.563099, 7.472475], [-0.013818, 8.557178, 9.210247], [-0.015809, 10.267454, 10.449557], [-0.013303, 8.557499, 11.689923], [-0.009527, 8.563233, 13.42822], [-1.476421, 9.425455, 13.900385], [4.38823, 9.424329, 7.000354], [5.855308, 8.56328, 7.473294], [5.85394, 8.557322, 9.211501], [5.851117, 10.267146, 10.451577], [5.854051, 8.556554, 11.692997], [5.856493, 8.561167, 13.431883], [4.388135, 9.420794, 13.900204], [1.442556, 6.276307, 18.778462], [4.380552, 5.248004, 21.58155], [5.257897, 4.041503, 17.203036], [2.909358, 7.303001, 20.66493], [2.913427, 4.221325, 19.696095], [3.505561, 6.45487, 17.203914], [2.324331, 5.060725, 23.170146], [3.510705, 3.372166, 23.162341], [4.383884, 2.167523, 18.780435], [7.318256, 1.137417, 21.583156], [5.252292, 10.212904, 17.202105], [5.847593, 3.192659, 20.668559], [5.852679, 0.110074, 19.693157], [6.44887, 2.355719, 17.20396], [5.264143, 0.952816, 23.170487], [3.501311, 9.536907, 23.164863], [7.312564, 4.221719, 18.786335], [1.449274, 3.19071, 21.582467], [2.319017, 1.99394, 17.209525], [-0.018208, 5.247651, 20.667928], [-0.018173, 2.163369, 19.697434], [0.564703, 4.405388, 17.196419], [-0.608759, 3.004917, 23.170414], [0.579977, 1.318309, 23.165571], [1.453929, 0.111035, 18.779272], [1.441184, 9.357247, 21.580586], [2.318668, 8.144507, 17.184503], [2.919271, 1.137085, 20.666075], [-0.025155, 8.331536, 19.69257], [3.507853, 0.306526, 17.180415], [-0.61445, 9.171918, 23.171371], [0.570208, 7.482276, 23.163472], [4.374738, 8.333246, 18.779255], [-1.488587, 7.30205, 21.583609], [-0.625816, 6.091362, 17.204738], [5.841496, 9.357136, 20.667587], [5.845993, 6.279378, 19.696857], [-2.374242, 8.514729, 17.191377], [5.253102, 7.115784, 23.171508], [6.440934, 5.428302, 23.164329]]}}, "run_times": ["r²SCAN+rVV10 relaxation of a free sheet in VASP, on 11×11 k-points (7 atoms): 219 s on 16 vCPUs (AMD EPYC).", "r²SCAN and HSE06 bands of a free sheet in VASP, on 18×18 k-points (7 atoms): 476 s on 16 vCPUs (Intel Xeon).", "r²SCAN bands of a free sheet with spin–orbit coupling in VASP, on 36×36 k-points (7 atoms): 925 s on 16 vCPUs (AMD EPYC).", "r²SCAN+rVV10 relaxation of a free sheet in VASP, on 9×6 k-points (8 atoms): 1,529 s on 16 vCPUs (AMD EPYC).", "r²SCAN and HSE06 bands of a free sheet in VASP, on 14×10 k-points (8 atoms): 818 s on 60 vCPUs (Intel Xeon).", "r²SCAN bands of a free sheet with spin–orbit coupling in VASP, on 14×10 k-points (8 atoms): 204 s on 60 vCPUs (Intel Xeon).", "r²SCAN+rVV10 search for the stack's spacing in VASP, on 3×2 k-points (124 atoms): 4,385 s on 60 vCPUs (AMD EPYC).", "r²SCAN+rVV10 relaxation of the stack in VASP, on 3×2 k-points, 2 runs (124 atoms): 2,666 to 3,808 s each on 60 vCPUs (AMD EPYC, Intel Xeon).", "r²SCAN+rVV10 energy and dipole of the stack in VASP, on 3×2 k-points (124 atoms): 2,931 s on 60 vCPUs (Intel Xeon).", "r²SCAN+rVV10 energy and dipole of the stack's lower sheet in VASP, on 3×2 k-points (84 atoms): 740 s on 60 vCPUs (AMD EPYC).", "r²SCAN+rVV10 energy and dipole of the stack's upper sheet in VASP, on 3×2 k-points (40 atoms): 786 s on 60 vCPUs (Intel Xeon)."]}